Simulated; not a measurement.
{"formula": "PaIrPd2", "space_group": "P4/mmm", "property": "electric field gradients and quadrupole couplings", "method": {"name": "r²SCAN", "program": "our DFT code", "known_error": "These runs use's own PAW data, which differ from the ground state's."}, "notes": ["The gradients are for atoms at rest. Vzz is the tensor's principal value of largest size. A coupling is the size of eQVzz/h, for the isotope's tabulated quadrupole moment Q (Stone, IAEA, INDC(NDS)-0833, 2021).", "Spin–orbit coupling is left out, which can move the gradients at and beside Pa and Ir. In our tests it moved some heavy elements' by next to nothing, and Bi's in Bi₂Se₃ by over half.", "The remaining notes are on the crystal's structure and ground state.", "Few compounds of Pa have been made, so a missing competing phase is likelier than usual.", "DFT can miss strong correlation in the 5f bands of protactinium, so the real states at the Fermi level may be quite different."], "caution": "Some of these results are doubtful; see the notes after them.", "structure": {"cell": {"a": 4.012, "c": 4.275}, "sites": [["Pa", "1a", 0, 0, 0], ["Ir", "1c", 0.5, 0.5, 0], ["Pd", "2e", 0, 0.5, 0.5]], "relaxed_in": "r²SCAN", "starting_structure": "a calculated one from the Open Quantum Materials Database"}, "values": {"sites": {"Pa": {"Vzz_1e21_V_per_m2": null}, "Ir": {"Vzz_1e21_V_per_m2": -21.1, "asymmetry": 0.0, "Vzz_axis": "along c", "isotope": "191Ir", "quadrupole_coupling_size_MHz": 416, "highest_NQR_line_MHz": 208}, "Pd": {"Vzz_1e21_V_per_m2": -9.64, "asymmetry": 0.04, "isotope": "105Pd", "quadrupole_coupling_size_MHz": 154, "highest_NQR_line_MHz": 46.2}}}, "ground_state": {"method": "r²SCAN", "program": "our DFT code", "energy_above_hull_meV_per_atom": 0, "magnetic_order": "none"}, "notes_on_the_results": {"notes": ["In 10²¹ V/m², Vzz comes out as −3.13 (asymmetry 0.00) at Pa. That isn't given as a value, since the f shell may be partly filled, and this calculation can't be relied on for which of its orbitals are filled.", "By Löwdin's projections in our DFT code, Ir's d orbitals hold 7.94 electrons, and dxy + dx²−y² − (dxz + dyz)/2 − dz² is −0.04, with z along the axis of Vzz. These counts move charge from anions to cations, so they compare only between sites with like neighbours, and to about 0.03 electron. A positive imbalance makes Vzz more positive, but uneven p orbitals, which aren't counted, often outweigh it.", "The gradient at Pd is what is left of large parts that cancel. In our repeats of gradients over 0.3 × 10²¹ V/m² that passed our other checks, our DFT code's and VASP's sizes differed by over a quarter at 3 of 36 sites of Pd.", "The gradient at Ir is less sure than the known error says.", "At Pd, a coarser mesh of k-points may change the gradient by up to a quarter, or by 0.04 × 10²¹ V/m² where it is small.", "The remaining notes are on the crystal's structure and ground state.", "Spin–orbit coupling takes the ground state's density of states at the Fermi level from 0.21 to 0.16 per eV per atom."]}, "run_times": {"this_property": ["Our DFT code, r²SCAN single point with electric field gradients (4 atoms, 14,112 k-points): 2.8 min on 4 vCPUs (Intel Xeon).", "Our DFT code, r²SCAN single point with electric field gradients on a coarser k-mesh as a check (4 atoms, 5,780 k-points): 79 s on 4 vCPUs (Intel Xeon).", "Our DFT code, r²SCAN single point (4 atoms, 3,042 k-points): 22 s on 4 vCPUs (AMD EPYC).", "Together these used 18 vCPU-minutes."]}}